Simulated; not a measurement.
{"series": "Ru(acac)2* + H* → Ru(acac)* + Hacac* (Hacac is acetylacetone (enol), C5H8O2) (acac is acetylacetonate, C5H7O2), on the clean faces of conductors", "what_changes": "the face", "about": "These values are gathered from the members' own records, and the series may have further members that aren't given here. A pair of members is compared in the methods that have both. The methods disagree on it if two put it in opposite orders, each by more than any stated margin, and it's otherwise too close to tell if one is within that margin. Signs are counted likewise. A percentage is null where the mean size is within the margin. Agreement between methods doesn't show that they're right.", "quantities": [{"quantity": "the reaction's energy, in eV", "methods_and_checks": ["Plane-wave PAW DFT. rev-vdW-DF2 made the structures and vibrations, from starts that learned potentials proposed, and r²SCAN+rVV10, optB88-vdW and RPBE are single points on those structures. optB88-vdW is close kin to rev-vdW-DF2, so their agreement shows little, and RPBE has no dispersion, so it binds large fragments too weakly. A star marks what is adsorbed. Each fragment is alone in its cell on a clean face, where a film that grows is crowded and rough. Energies are electronic, with no zero-point energy unless they say so. Against 9 binding energies of H, O and small molecules on Ru, Rh and Ir, derived from measurements, the mean absolute error was 0.33 eV (29% of the mean size) in rev-vdW-DF2, 0.49 (43%) in r²SCAN+rVV10, 0.33 (29%) in optB88-vdW and 0.29 (25%) in RPBE. In rev-vdW-DF2, all of them were too strong. RPBE's error is mostly that of NH₃ and two alkanes, which it binds too weakly or not at all. In rev-vdW-DF2, 7 differences between them of over 0.2 eV (0.61 on average) were 25% off, and 100% had the right sign. So rev-vdW-DF2 missed our pass mark (0.2 eV and 25%, with differences under 50% off and 85% right in sign). Trends between faces are barely tested. No measured case had a halogen, a precursor or a large ligand, or was on Mo or a compound. In all 26 whole reactions that were checked against tabulated enthalpies (of metal halides, carbonyls and RuO₄), all four methods put the way from the gaseous precursor to the film too far uphill, by a mean 1.6 to 1.9 eV a molecule (47% to 57% of the mean size). Their spread doesn't show this error, and how it's shared among the steps is unknown."], "members": [{"member": "CsCl-type RuSi(110)", "rev-vdW-DF2": 0.49, "r²SCAN+rVV10": 0.71, "optB88-vdW": 0.45, "RPBE": -0.42}, {"member": "Ru(0001)", "rev-vdW-DF2": 0.8, "r²SCAN+rVV10": 1.0, "optB88-vdW": 0.65, "RPBE": -0.52}, {"member": "Ru(10-11)", "rev-vdW-DF2": 0.21, "r²SCAN+rVV10": 0.34, "optB88-vdW": 0.13, "RPBE": -0.05}, {"member": "Ru(10-15)", "rev-vdW-DF2": 0.25, "r²SCAN+rVV10": 0.3, "optB88-vdW": 0.26, "RPBE": 0.18}, {"member": "RuAl(100)", "rev-vdW-DF2": 0.48, "r²SCAN+rVV10": 0.61, "optB88-vdW": 0.59, "RPBE": 0.25}, {"member": "RuAl(110)", "rev-vdW-DF2": 0.59, "r²SCAN+rVV10": 0.88, "optB88-vdW": 0.57, "RPBE": 0.3}]}, {"quantity": "the barrier, as the rise from the reactants to the highest of them, the top and the products, in eV"}]}